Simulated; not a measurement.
{"material": "amorphous Fe₇₃B₁₅Ti₁₂", "nominal_atomic_percent": {"B": 15.0, "Fe": 73.0, "Ti": 12.0}, "how_its_cells_were_made": "The learned potential PET-OMat-S 1.0 cooled 4 melts of about 100 atoms (starting temperature 2600 to 2800 K) at 70 to 77 K/ps, with its pressure corrected to DFT's, to 45% of their starting temperature, and then to 300 K in a few ps. VASP, in r²SCAN at one k-point, with collinear spin from a ferromagnetic start, then relaxed each glass's atoms and volume at 0 K. So fast a quench leaves more disorder than a real glass has, and the composition may really crystallise or unmix.", "cell": "Number 4 of 4. One cell's values scatter about the glass's.", "atoms_in_the_cell": {"B": 16, "Fe": 75, "Ti": 12}, "structure": {"method": "A learned potential's quench, relaxed in r²SCAN by VASP.", "cubic_cell_side_angstrom": 10.536, "positions_angstrom": {"B": [[1.69, 5.12, 8.82], [10.09, 6.73, 6.28], [7.03, 3.62, 7.32], [0.35, 0.59, 4.28], [6.27, 2.14, 1.8], [2.17, 8.53, 9.78], [3.39, 10.14, 5.0], [2.02, 3.15, 3.22], [7.8, 8.75, 8.88], [6.13, 0.42, 6.88], [2.73, 7.05, 4.17], [8.72, 1.28, 9.22], [1.77, 3.56, 7.84], [8.6, 5.53, 8.98], [1.46, 5.64, 1.26], [8.69, 5.19, 2.24]], "Fe": [[3.3, 8.18, 5.98], [3.3, 1.88, 0.09], [5.9, 7.06, 6.17], [5.33, 9.54, 5.5], [10.45, 8.34, 9.93], [5.54, 0.47, 0.56], [8.4, 10.21, 0.12], [0.04, 2.61, 4.09], [3.75, 10.16, 9.49], [9.61, 8.93, 1.73], [6.76, 6.89, 8.48], [7.75, 9.45, 6.61], [0.98, 9.93, 2.69], [1.75, 5.31, 3.4], [10.04, 2.96, 6.42], [6.95, 8.67, 4.1], [9.19, 9.73, 4.17], [6.17, 2.75, 3.73], [7.14, 5.56, 3.94], [7.99, 5.38, 6.81], [1.46, 6.55, 5.71], [4.88, 4.88, 2.89], [1.15, 7.33, 8.03], [4.08, 2.16, 2.35], [8.39, 7.25, 2.92], [5.0, 5.86, 0.07], [3.73, 3.39, 4.41], [7.94, 1.56, 7.29], [10.24, 6.45, 1.79], [8.92, 4.41, 0.32], [6.79, 4.54, 9.48], [3.04, 10.49, 1.46], [2.5, 6.35, 10.21], [9.87, 0.99, 2.41], [2.86, 5.58, 7.33], [1.41, 9.69, 5.26], [8.41, 7.39, 5.41], [1.51, 8.0, 1.25], [5.81, 2.36, 6.38], [2.92, 4.14, 1.43], [9.88, 0.57, 6.12], [5.15, 3.33, 0.55], [8.7, 3.36, 8.69], [9.45, 10.05, 8.38], [6.01, 6.93, 2.03], [9.67, 2.09, 0.35], [5.67, 9.04, 7.78], [4.83, 7.55, 3.97], [7.22, 0.75, 4.9], [0.09, 1.7, 8.35], [1.44, 1.92, 1.68], [0.05, 5.9, 10.02], [6.84, 4.55, 1.53], [5.26, 4.99, 7.7], [7.36, 2.26, 0.03], [6.11, 8.67, 10.11], [3.89, 0.15, 7.12], [2.44, 1.01, 3.71], [3.7, 3.23, 6.85], [4.51, 1.29, 4.96], [3.27, 6.55, 2.18], [1.55, 9.81, 7.96], [5.87, 4.47, 5.53], [7.02, 9.05, 1.72], [2.54, 1.69, 8.49], [2.95, 8.9, 3.34], [7.59, 0.69, 2.41], [3.86, 5.66, 5.22], [9.15, 7.34, 8.12], [8.04, 3.22, 5.27], [0.18, 4.03, 2.05], [10.3, 8.73, 6.49], [8.4, 3.11, 2.7], [6.89, 0.17, 8.93], [3.58, 4.16, 9.35]], "Ti": [[4.14, 8.38, 0.85], [10.43, 4.97, 7.61], [0.35, 7.72, 3.89], [1.13, 3.42, 10.13], [0.98, 0.14, 10.43], [1.62, 4.13, 5.53], [8.06, 6.97, 0.27], [5.19, 10.4, 3.07], [1.86, 1.5, 6.11], [5.25, 2.11, 8.75], [3.99, 7.53, 8.52], [9.64, 5.15, 4.49]]}}, "density": {"method": "The volume that VASP's r²SCAN gave after the learned potential's quench.", "known_error": "Against 31 measured amorphous metals it was 3% high on average, and its root-mean-square error in a change was 9%.", "g_per_cm3": 7.01}}